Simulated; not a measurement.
{"step": "SiCl4* → SiCl3* + Cl*", "covered_by": "PF3*, 6 in the cell, or 3.8 a nm²", "face": "IrSi(011)", "about": "Part of a network of reactions for the thermal atomic layer deposition of IrSi on itself. The slab was cut from the crystal at rev-vdW-DF2's lattice (a = 5.556, b = 3.295, c = 6.265 Å), and is 7.4 Å thick, with its lowest 50% of atoms held and Si outermost. In rev-vdW-DF2 it had the lowest surface energy, by only 1 to 3%, of 38 endings of 9 low-index faces that aren't polar, each in its smallest cell, at chemical potentials midway between those of the film's equilibria with its two neighbouring solids. In rev-vdW-DF2's tests of this slab with Cl, CO and an adatom, a finer k-mesh than the energies' moved an energy of adsorption by up to 0.03 eV (1.6%), and more held layers by 0.07 eV (4.1%), where the percentages are of those energies' mean size.", "method": "Plane-wave PAW DFT in our DFT code. rev-vdW-DF2 made the structures and vibrations, from starts that learned potentials proposed, and r²SCAN+rVV10, optB88-vdW and RPBE are single points on those structures. optB88-vdW is close kin to rev-vdW-DF2, so their agreement shows little. RPBE has no dispersion, so it binds large fragments too weakly, to the slab and to each other. A star marks what is adsorbed. Energies are electronic, with no zero-point energy unless they say so. PET-MAD ran with D3 dispersion. The slab is Ir48Si48, with its lowest 48 atoms held, in a cell of 1.57 nm² by 27.5 Å, with a dipole correction. Its k-mesh is 2×2 shifted for structures and 2×2 shifted for energies, which are extrapolated from a Gaussian smearing of 0.2 eV. Each energy had a search for lower electronic states. rev-vdW-DF2's also tested for a magnet, and the other methods have spin only where it found one. In a bond or a structure the slab's atoms are marked (s) and the layer's (l), and z is from the slab's highest atom under the layer alone. Atoms count as bonded within 1.22 times the sum of their covalent radii plus 0.1 Å, and hollows of different stacking aren't told apart. Wavenumbers are with the slab held still, so by the reduced mass the stretch of a bond to one of its atoms is too low, by up to about half where that atom is much the lighter. The layer is held still too, so the stretch of a heavy atom's bond to one of its light atoms can be several times too low. The layer's copies are spectators, and whatever the equation names is added to them. Every structure has that same count, which stay whole on the slab but are arranged anew, and its energy is taken against the layer alone, as its own search arranged it, which needn't be the lowest way. What is added can squeeze the spectators into the rest of a small cell, which can cost more than on a wide face at this coverage. Only a metal atom that is added, bare or in a complex, may bond to spectators, and not if one of its ligands is their like. Any other bond to one counts as another species, and so as another step. Whether such a layer would form, or last at a process's temperature, isn't tested here. Each reactant and product is at its lowest found, in a cell of its own with the whole layer. But SiCl4* was sought by landing the free molecule, so a lower form may lie behind a barrier. A path may pass through such a form, and the values still count from the given one.", "the_layer_alone_in_rev-vdW-DF2": {"copies_by_their_bonds": {"P to 1 Ir": 6}}, "search": "The learned potential PET-MAD began 18 scans and 40 guesses with the bonds half made, tried tops in 96 further arrangements of the spectators, and refined the lowest. DFT tried 3 of its lowest paths, and a lower one may exist. Moves between sites, of the spectators too, are taken to be faster than the step.", "known_errors": ["Against 15 barriers of small molecules on Ru, Rh, Ir and NiAl, derived from measurements (three are those of functionals that match molecular beams, one of them RPBE), the mean absolute error was 0.41 eV (46% of the mean size) in rev-vdW-DF2, 0.50 (55%) in r²SCAN+rVV10, 0.35 (39%) in optB88-vdW and 0.16 (18%) in RPBE. On average rev-vdW-DF2 put the 7 from the gas 0.56 eV (77%) too low, the 5 splittings on the surface 0.29 eV (31%) too low and the 3 recombinations 0.28 eV (22%) too high. In rev-vdW-DF2, 29 differences between them of over 0.2 eV (0.87 on average) were 58% off, and 86% had the right sign. So rev-vdW-DF2 missed our pass mark (0.2 eV and 25%, with differences under 50% off and 85% right in sign). RPBE met it. Trends between faces are barely tested. No measured case had a halogen, a precursor or a large ligand, or was on Mo or a silicide.", "That check is of clean faces. Among spectators only two values were checked, water's binding among O on Ru and CO's barrier to burning among O on Rh (with 0.44 of a layer, against the measured 0.5), and the mean absolute error was 0.18 eV (20% of the mean size) in rev-vdW-DF2, 0.33 (37%) in r²SCAN+rVV10, 0.18 (21%) in optB88-vdW and 0.27 (30%) in RPBE. These are too few for a pass.", "A lower arrangement may exist. A fragment that is no step's reactant has seldom had such a start.", "Of 161 random states and tops on covered faces, a search twice as long from another seed found one lower by over 0.1 eV for 29 (18%), by 1.12 eV at most, and only a higher one for 25. It found one for 1 of the 2 that had none.", "In 14 random cases with no spin in the narrower cells, VASP's r²SCAN+rVV10 gave the saddles' heights over their two ends within 0.008 eV of this program's on average (1.0% of their mean size), and 0.04 eV at worst."], "outcome": "The top is a saddle that was converged on DFT's forces, with a negative curvature along its mode. DFT relaxations from its two sides gave the structures before and after it. Those could stop at 0.05 eV/Å, so either may be a shelf and no true minimum.", "top_above_the_reactants_eV": {"covered": {"rev-vdW-DF2": 1.47, "r²SCAN+rVV10": 1.52, "optB88-vdW": 1.47, "RPBE": 2.39, "range": "0.92 eV, 54% of their mean size (0.05 eV without RPBE)"}, "clean": {"rev-vdW-DF2": 0.79, "r²SCAN+rVV10": 0.81, "optB88-vdW": 0.88, "RPBE": 1.1}}, "top_above_the_free_molecule_eV": {"covered": {"rev-vdW-DF2": 1.07, "r²SCAN+rVV10": 1.02, "optB88-vdW": 0.87, "RPBE": 2.73, "range": "1.86 eV, 131% of their mean size (0.20 eV without RPBE)", "signs": "agree"}, "clean": {"rev-vdW-DF2": 0.35, "r²SCAN+rVV10": 0.29, "optB88-vdW": 0.33, "RPBE": 1.38}}, "rise_of_the_top_from_the_clean_face_eV": {"rev-vdW-DF2": 0.72, "r²SCAN+rVV10": 0.73, "optB88-vdW": 0.54, "RPBE": 1.35, "range": "0.81 eV, 97% of their mean size (0.19 eV without RPBE)", "signs": "agree"}, "rates": {"about": "By transition-state theory, at kT/h over the highest in free energy of the top and the two sides, with no tunnelling, diffusion or count of equivalent paths. Where two fragments meet, a constant is per site, and is to be multiplied by both coverages. The adsorbate's atoms vibrate harmonically on a rigid slab, with imaginary modes and those under 50 cm⁻¹ raised to that, which understates the entropy of what is loosely bound. They leave out the layer's own vibrations and the entropy of its arrangements. The products apart have no energy here, so no rise to them is counted.", "°C": [200, 300, 400], "forward": {"rev-vdW-DF2_zero_point_change_to_the_top_eV": -0.02, "rev-vdW-DF2_prefactor_over_the_top_at_300_°C_per_s": "8.2e+11", "log10_rate_constant_per_s": {"rev-vdW-DF2": [-3.5, -0.8, 1.1], "r²SCAN+rVV10": [-4.0, -1.2, 0.8], "optB88-vdW": [-3.5, -0.8, 1.1], "RPBE": [-13.3, -8.9, -5.8], "range": [9.8, 8.1, 6.9], "range_without_RPBE": [0.5, 0.4, 0.3]}}, "from_the_gas": {"about": "Of an ideal gas that is trapped at every collision, and then either leaves or takes this step, on 15 sites a nm². It assumes a free way to where the path begins, which may be a ready hole in the layer, so the real chance may be orders of magnitude lower.", "collisions_per_site_and_s_at_10_Pa": [6200.0, 5600.0, 5200.0], "log10_chance_per_collision_if_the_way_in_is_free": {"rev-vdW-DF2": [-15.6, -13.4, -11.9], "r²SCAN+rVV10": [-15.1, -13.0, -11.5], "optB88-vdW": [-13.5, -11.7, -10.4], "RPBE": [-33.3, -28.0, -24.3], "range": [19.8, 16.3, 13.9], "range_without_RPBE": [2.1, 1.7, 1.5]}}}, "in_rev-vdW-DF2": {"apart": {"SiCl4*": "it lies clear of the slab"}, "along_the_path": {"before": {"eV_against_the_top_on_the_structures_mesh": -1.38, "parting_Cl1–Si2_Å": 2.05, "bonded": "it lies clear of the slab"}, "top": {"eV_against_the_top_on_the_structures_mesh": 0.0, "parting_Cl1–Si2_Å": 2.35, "bonded": "Cl to 1 Si"}, "after": {"eV_against_the_top_on_the_structures_mesh": -1.46, "parting_Cl1–Si2_Å": 3.77, "bonded": "Cl to 1 Si (×2); Si to 1 Si"}}, "at_the_top": {"bonds_to_the_slab_Å": {"Cl1–Si(s)": [2.31]}, "own_bonds_Å": {"Cl1–Si2": 2.35, "Si2–Cl3": 2.08, "Si2–Cl4": 2.04, "Si2–Cl5": 2.06}, "bader_charge_e": -0.27, "bader_charges_e": {"Cl1": -0.64, "Si2": 2.43, "Cl3": -0.67, "Cl4": -0.7, "Cl5": -0.69}, "work_function_eV": {"the_layer_alone": 5.29, "with_it": 5.3}, "wavenumbers_cm-1": "147i 23 48 72 78 95 133 146 177 198 224 252 415 505 566", "to_the_nearest_spectators_Å": ["Cl1–F(l) 2.97", "Si2–F(l) 2.98", "Cl1–P(l) 3.48"], "structure_Å": "Cl1 0.00 0.00 2.37; Si2 -1.31 -1.80 3.10; Cl3 -1.58 -3.87 3.13; Cl4 -3.11 -0.85 2.94; Cl5 -0.56 -1.50 5.00; Si(s) 0.27 0.37 0.11; F(l) -0.74 2.85 2.76; F(l) 1.41 -2.89 2.57; P(l) 3.42 0.18 1.75"}}, "notes": ["In RPBE the reactant lies above the free molecule at this structure, so barriers and rates from that state mean little there."], "run_times": ["a search for a fragment's layers with the learned potential PET-MAD (144 atoms): 4,819 s on 16 vCPUs (AMD EPYC).", "anneals by molecular dynamics, and relaxations with a learned potential, and not DFT (120 atoms): 139 s on one shared H100.", "relaxations with a learned potential, and not DFT (120 atoms): 2 s on one shared H100.", "rev-vdW-DF2 relaxation of a slab in our DFT code, 5 runs (120 atoms): 153 to 1,311 s each on 16 vCPUs (AMD EPYC, Intel Xeon).", "rev-vdW-DF2 single point on a slab in our DFT code, with a search for lower electronic states, 4 runs (120 to 125 atoms): 55 to 970 s each on 16 vCPUs (AMD EPYC, Intel Xeon).", "a search for a fragment's poses with the learned potential PET-MAD (101 atoms): 431 s on 16 vCPUs (AMD EPYC).", "a search for a step's saddles with the learned potential PET-MAD, 2 runs (101 to 125 atoms): 592 to 3,010 s each on 16 vCPUs (AMD EPYC).", "a search for a fragment's poses among spectators with the learned potential PET-MAD (125 atoms): 427 s on 16 vCPUs (AMD EPYC).", "rev-vdW-DF2 search for a saddle and its ends in our DFT code, with the learned potential PET-MAD choosing the steps (125 atoms): 2,077 s on 16 vCPUs (AMD EPYC).", "r²SCAN+rVV10 single point on a slab in our DFT code, with a search for lower electronic states, 2 runs (120 to 125 atoms): 240 to 636 s each on 16 vCPUs (AMD EPYC, Intel Xeon).", "optB88-vdW single point on a slab in our DFT code, with a search for lower electronic states, 2 runs (120 to 125 atoms): 74 to 97 s each on 16 vCPUs (AMD EPYC, Intel Xeon).", "RPBE single point on a slab in our DFT code, with a search for lower electronic states, 2 runs (120 to 125 atoms): 57 to 95 s each on 16 vCPUs (AMD EPYC, Intel Xeon).", "rev-vdW-DF2 force constants of an adsorbate by finite differences in our DFT code (125 atoms): 849 s on 16 vCPUs (AMD EPYC)."]}